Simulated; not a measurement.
{"formula": "Ta4Mo", "space_group": "I4/m", "property": "orbital make-up of the electronic states", "method": {"name": "r²SCAN, with Löwdin's projections of the states", "program": "our DFT code", "known_error": "In our tests on 61 crystals, our DFT code and VASP agreed within 0.05 eV on a centre and 1 point on a share nine times in ten, but another choice of orbitals often changes a share by 10 to 60% of itself, and typically moves a centre by 0.1 eV, or by 0.3 for an early metal's d and 0.7 for a metal's p."}, "notes": ["Our DFT code projects the states on free atoms' orbitals, made orthogonal by Löwdin's method, and our own script averages over energy, so counts and shares are approximate.", "A shell's centre is the mean energy of the middle 80% of its filled states, over all its element's atoms, and its marks are the means around their 10% and 90% points. Its count includes its share of the bonds, so a formally empty shell has one too.", "Energies are from the Fermi level, and states are counted down to −17 eV. A shell may have gaps between its marks, so its centre is a mean and needn't be a level. Weight in a distant band can pull a mark far out, and the centre too.", "Densities of states are of both spins, and are converged to about 5%, except beside narrow peaks and in dips. Those at the Fermi level are averaged over about 0.1 eV, so beside a steep edge they take in its tail.", "The rest of the states lies in shells that aren't named, such as most elements' outer s, or in no orbital, as between the atoms. Most metals' empty p shells aren't projected on, so their neighbours' counts and shares take in part of that weight.", "These states are calculated without spin–orbit coupling, which would split Ta 5d."], "structure": {"cell": {"a": 7.354, "c": 3.241}, "sites": [["Ta", "8h", 0.2094, 0.4081, 0], ["Mo", "2a", 0, 0, 0]], "relaxed_in": "r²SCAN", "starting_structure": "a calculated one from the Alexandria database"}, "values": {"filled_shells": {"Ta 5d": {"electrons_per_atom": 4.0, "centre_eV": -1.92, "lower_mark_eV": -3.9, "upper_mark_eV": -0.4}, "Mo 4d": {"electrons_per_atom": 5.4, "centre_eV": -2.03, "lower_mark_eV": -3.9, "upper_mark_eV": -0.6}}, "states_at_the_fermi_level_per_eV_per_atom": 1.02, "mean_states_per_eV_per_atom_in_ranges_from_the_fermi_level": {"−1.5 to 0 eV": 1.27, "−0.3 to 0 eV": 1.04, "0 to 0.3 eV": 0.9, "0 to 1.5 eV": 0.52}, "shares_at_the_fermi_level_percent": {"Ta 5d": 75, "Mo 4d": 10, "the rest": 15}, "states_at_the_fermi_level_per_eV_per_atom_of_its_element": {"Ta 5d": 0.96, "Mo 4d": 0.51}}, "ground_state": {"method": "r²SCAN", "program": "our DFT code", "energy_above_hull_meV_per_atom": 0, "magnetic_order": "none"}, "notes_on_the_results": {"notes": ["Within 1.5 eV of the Fermi level the density of states, per eV and atom and averaged over about 0.1 eV, is highest (1.44) at −0.65 eV. It stays above half of that from −2.12 to +0.33 eV. Within 1.5 eV of the Fermi level it is lowest (0.33) at +1.25 eV."]}, "run_times": {"this_property": ["Our DFT code, r²SCAN single point with density of states (5 atoms, 12×12×12 k-mesh, 22×22×22 k-mesh for the density of states): 24 s on 16 vCPUs (AMD EPYC)."]}}